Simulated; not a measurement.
{"formula": "C7H17Br2MnNO4", "space_group": "P2_1", "property": "band gap and magnetic moments under pressure", "method": {"name": "r²SCAN+rVV10, from cells of slightly less and more volume with the shape and atoms relaxed, at 0 K", "program": "dft", "known_error": "In our tests of r²SCAN on nine mostly stiff crystals without moments, the gap's dE/d ln V was on average 1.0 eV from the measured one and its dE/dP 7 meV per GPa, though a soft crystal's error per GPa can be many times that, and those tests say nothing of a magnet's slopes."}, "notes": ["Its molecules, chains or layers are only weakly bound to one another, so the modulus, and any slope per GPa, is rough.", "The remaining notes are on the crystal's structure and ground state.", "Without a U, the gap in r²SCAN+rVV10 of a compound with moments on an open d shell can be several times too narrow.", "r²SCAN+rVV10 can choose the wrong magnetic order, or give one to a crystal that really has none."], "structure": {"cell": {"a": 8.217, "b": 8.192, "c": 9.228, "beta": 91.36}, "sites": [["N", "2a", 0.1742, -0.002, 0.3339], ["H", "2a", 0.0914, 0.2395, 0.3644], ["H", "2a", 0.1068, 0.9845, 0.4265], ["H", "2a", 0.1084, 0.3482, 0.9182], ["H", "2a", 0.1151, 0.9313, 0.2536], ["H", "2a", 0.2079, 0.761, -0.0077], ["H", "2a", 0.2174, 0.3292, 0.6257], ["H", "2a", 0.2646, 0.4866, 0.7516], ["H", "2a", 0.343, 0.2836, 0.7804], ["H", "2a", 0.3472, 0.8383, 0.4313], ["H", "2a", 0.3559, 0.3526, 0.3774], ["H", "2a", 0.3802, 0.5187, 0.0206], ["H", "2a", 0.3902, 0.1113, 0.5365], ["H", "2a", 0.3957, 0.913, 0.2557], ["H", "2a", 0.4015, 0.5907, 0.2011], ["H", "2a", 0.4216, 0.2408, 0.2271], ["H", "2a", 0.4664, 0.7149, 0.0541], ["H", "2a", 0.4415, 0.593, 0.5786], ["Mn", "2a", 0.0025, 0.064, 0.8346], ["C", "2a", 0.1257, 0.2037, 0.1389], ["C", "2a", 0.1778, 0.1767, 0.2953], ["C", "2a", 0.2398, 0.356, 0.74], ["C", "2a", 0.347, 0.9448, 0.361], ["C", "2a", 0.3542, 0.2322, 0.3274], ["C", "2a", 0.3753, 0.6271, 0.0894], ["C", "2a", 0.4259, 0.0972, 0.4237], ["O", "2a", 0.0893, 0.0836, 0.0615], ["O", "2a", 0.0954, 0.3144, 0.8152], ["O", "2a", 0.1271, 0.3513, 0.096], ["O", "2a", 0.2171, 0.7004, 0.0841], ["Br", "2a", 0.1065, 0.5917, 0.4294], ["Br", "2a", 0.2586, 0.8904, 0.7779]], "relaxed_in": "r²SCAN+rVV10", "starting_structure": "a measured one from the Crystallography Open Database"}, "values": {"gap_slope_with_pressure_meV_per_GPa": -102, "gap_slope_with_log_volume_eV": 1.5, "least_direct_gap_slope_with_log_volume_eV": 1.45, "log_moment_slope_with_log_volume": 0.01, "hydrostatic_bulk_modulus_GPa": 14.7}, "ground_state": {"method": "r²SCAN+rVV10", "program": "dft", "energy_above_hull_meV_per_atom": 119, "band_gap_eV": 3.5, "magnetic_order": "antiferromagnetic"}, "notes_on_the_results": {"notes": ["With 2% less and more volume (steps of 0.02 in ln V), and the shape and atoms relaxed, in the same magnetic order, the pressure changes by +0.32 and −0.27 GPa, which is a bulk modulus of 14.7 GPa. Each 1% of volume changes a by 0.31%, b by 0.27% and c by 0.42%, and the angles too.", "The r²SCAN+rVV10 gap changes by −32 meV when squeezed and by +28 meV when stretched, so dE/d ln V is 1.50 eV and dE/dP is −101.9 meV per GPa.", "The least direct gap changes by −31 meV when squeezed and by +27 meV when stretched, so its dE/d ln V is 1.45 eV and its dE/dP is −98.4 meV per GPa.", "The integral of the spin density's size, which is 0.16 μB per atom, changes by −0.02% when squeezed and by +0.02% when stretched, so d ln m/d ln V is 0.01."]}, "run_times": {"this_property": ["r²SCAN+rVV10 relaxation in a fixed cell, 9 runs (64 atoms, 72 k-points, spin-polarised): from 3.0 min (4 steps) to 8.4 min (11 steps) on 16 vCPUs (AMD EPYC), summing to 47 min.", "r²SCAN+rVV10 single point with band energies, 3 runs (64 atoms, 72 k-points, bands at 64 k-points, spin-polarised): 2.2 to 2.6 min each on 16 vCPUs (AMD EPYC), summing to 7.2 min.", "Together these used 15 vCPU-hours."]}}